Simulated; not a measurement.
{"formula": "NaTeF5", "space_group": "Pnma", "property": "large polarons", "method": {"name": "r²SCAN, by Fröhlich's model and Feynman's solution of it, from the band masses, the Born charges and the vibrations at Γ", "program": "dft", "known_error": "In our tests on six simple semiconductors and halides, the electrons' coupling lay within 20% of the value that follows from measurements in five (listed by Devreese, arXiv:cond-mat/0004497) and was half of it in CuCl (whose measured phonon we took from memory), and holes, edges of d or f bands and compounds of Pb, Bi or Po weren't tested."}, "notes": ["Spin–orbit coupling is left out. Where an edge is made of the levels of Te, other than s levels, it can change that carrier's mass severalfold, and the other values change with the mass.", "Masses are in electron masses, at the polar phonons' energy from each band edge, and α is the Fröhlich coupling. The model leaves out short-range forces, which can trap a carrier whatever its α.", "Here k is in the reciprocal vectors of the cell that is given.", "The remaining notes are on the crystal's structure and ground state.", "The gap of a halide in r²SCAN is typically 25 to 35% too narrow, by our tests.", "With spin–orbit coupling a gap in r²SCAN is usually too narrow, so it needn't be nearer the real one than the gap without."], "caution": "Some of these results are doubtful; see the notes after them.", "structure": {"cell": {"a": 10.177, "b": 5.88, "c": 7.123}, "sites": [["Na", "4c", 0.0022, 0.25, 0.1802], ["Te", "4c", 0.2355, 0.25, 0.6502], ["F", "4c", 0.1928, 0.25, 0.39], ["F", "8d", 0.0991, 0.0167, 0.645], ["F", "8d", 0.1351, 0.5236, 0.0486]], "relaxed_in": "r²SCAN", "starting_structure": "a measured one from the Crystallography Open Database"}, "values": {"electron_frohlich_coupling": null, "electron_polaron_binding_meV": null, "electron_polaron_mass_m_e": null, "hole_frohlich_coupling": null, "hole_polaron_binding_meV": null, "hole_polaron_mass_m_e": null, "mean_longitudinal_polar_phonon_meV": null}, "ground_state": {"method": "r²SCAN", "program": "dft", "energy_above_hull_meV_per_atom": 0, "magnetic_order": "none"}, "notes_on_the_results": {"notes": ["A polar vibration is so soft that the coupling depends on small errors in the forces. The lowest polar one lies at 12 cm⁻¹, and its kinetic energy is 100% F. Adding (2.5 meV)² to the square of each vibration's energy changes the coupling by more than our limit of 8%.", "ε∞ is 2.15 and ε₀ is too large to be sure of, and 1/ε∞ − 1/ε₀, as a mean over directions, is 0.272. The longitudinal polar modes that screen most lie between 19 and 77 meV. One mean stands for them only roughly. Of all this, only ε∞ counts as a value.", "Electrons, at Γ: the conductivity mass is 1.0, and α uses ⟨√m⟩² = 1.1. Summed over the polar modes, α is 5.62, and with a mean phonon of 39 meV the length √(ħ/2mω) is 9.6 Å. The polaron is bound by 245 meV, and its mass is 5.9. The polaron's binding and mass are unsure, since so strongly coupled a carrier may well trap itself and hop, which a large polaron's model doesn't describe. Another valley at a point near k = (0, 0.5, 0.5), 0.12 eV further from the gap, is left out. None of these numbers for the electrons counts as a value, since they rest on that soft vibration.", "Holes, at Γ: the conductivity mass is 5.8, and α uses ⟨√m⟩² = 6.0. Summed over the polar modes, α is 13.49, and with a mean phonon of 39 meV the length √(ħ/2mω) is 4.0 Å. The polaron is bound by 869 meV, and its mass is 3500. The polaron's binding and mass are unsure, since so strongly coupled a carrier may well trap itself and hop, which a large polaron's model doesn't describe. None of these numbers for the holes counts as a value, since they rest on that soft vibration.", "The lowest vibration at Γ, at 1 cm⁻¹, is too near zero to tell whether the crystal would distort."]}, "run_times": {"this_property": ["r²SCAN DFPT Γ-point phonons, permittivity and Born charges with their ground state (28 atoms, 24 k-points, further k-points of its own for the field's response): 57 s on 16 vCPUs (Intel Xeon).", "r²SCAN single point with band energies (28 atoms, 24 k-points, bands at 56 k-points): 16 s on 16 vCPUs (Intel Xeon).", "r²SCAN single point with band energies, 3 runs (28 atoms, 24 k-points, bands at 11 k-points): 13 to 16 s each on 4 vCPUs (Intel Xeon), summing to 44 s.", "Together these used 22 vCPU-minutes."]}}